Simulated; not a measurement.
{"formula": "Co(AsF6)2", "space_group": "P-1", "property": "electric field gradients and quadrupole couplings", "method": {"name": "r²SCAN+U+rVV10 (U = 2.3 eV on Co)", "program": "dft", "known_error": "In our tests on 74 crystals, none a known magnet or with a U, 83 quadrupole couplings lay typically 10% from the measured ones, but small ones can be far off, and in four salts with nearly degenerate d orbitals Fe's Mössbauer splittings were mostly 1.6 to 3 times too large."}, "notes": ["The gradients are for atoms at rest. Vzz is the tensor's principal value of largest size. A coupling is the size of eQVzz/h, for the isotope's tabulated quadrupole moment Q (Stone, IAEA, INDC(NDS)-0833, 2021). A site's number counts its element's sites in the structure's order.", "The gradients are those of the magnetic state, whose order, uneven filling of the orbitals or slight distortion can give a site a gradient or an asymmetry that the structure's symmetry forbids. Where it makes a site's atoms differ, the largest is given. An NQR line leaves out the hyperfine field of that order, which would split it.", "The remaining notes are on the crystal's structure and ground state.", "In our tests on five chlorides and bromides, the gap in r²SCAN with a U was up to 1.5 eV too narrow. We have tested no fluoride, whose gap may be several eV too narrow.", "r²SCAN+U+rVV10 can choose the wrong magnetic order, or give one to a crystal that really has none."], "caution": "The crystal's structure or ground state is in some doubt; see the notes after the results.", "structure": {"cell": {"a": 4.825, "b": 5.192, "c": 8.333, "alpha": 74.59, "beta": 89.95, "gamma": 62.34}, "sites": [["Co", "1a", 0, 0, 0], ["As", "2i", 0.2591, 0.5064, 0.7382], ["F", "2i", 0.0196, 0.2719, 0.4316], ["F", "2i", 0.0031, 0.7215, 0.866], ["F", "2i", 0.0756, 0.2699, 0.7962], ["F", "2i", 0.4358, 0.7282, 0.7141], ["F", "2i", 0.4789, 0.7344, 0.0645], ["F", "2i", 0.4843, 0.7369, 0.3586]], "relaxed_in": "r²SCAN+U+rVV10 (U = 2.3 eV on Co)", "starting_structure": "a guess, made by putting other elements into another crystal's structure, and relaxing or resizing it with learned potentials"}, "values": {"sites": {"Co": {"Vzz_1e21_V_per_m2": 8.68, "asymmetry": 0.22, "isotope": "59Co", "quadrupole_coupling_size_MHz": 88.2, "highest_NQR_line_MHz": 18.8}, "As": {"Vzz_1e21_V_per_m2": 3.38, "asymmetry": 0.2, "Vzz_axis": "at 60° to its shortest bond (to F)", "isotope": "75As", "quadrupole_coupling_size_MHz": 25.4, "highest_NQR_line_MHz": 12.8}, "F1": {"Vzz_1e21_V_per_m2": 22.3, "asymmetry": 0.01}, "F2": {"Vzz_1e21_V_per_m2": 19.1, "asymmetry": 0.17}, "F3": {"Vzz_1e21_V_per_m2": 19.9, "asymmetry": 0.15}, "F4": {"Vzz_1e21_V_per_m2": 21.4, "asymmetry": 0.01}, "F5": {"Vzz_1e21_V_per_m2": 18.2, "asymmetry": 0.22}, "F6": {"Vzz_1e21_V_per_m2": 21.6, "asymmetry": 0.02}}}, "ground_state": {"method": "r²SCAN+U+rVV10", "program": "dft", "energy_above_hull_meV_per_atom": 0, "magnetic_order": "antiferromagnetic"}, "notes_on_the_results": {"notes": ["By Löwdin's projections, As's p orbital along the axis of Vzz holds 0.56 electrons, and the two across it 0.56 each on average. These counts move charge from anions to cations, so they compare only between sites with like neighbours, and to about 0.03 electron. In our tests an imbalance of under 0.2 electron followed the gradient poorly.", "The remaining notes are on the crystal's structure and ground state.", "The electrons with a U may settle in several states, and this is the lowest that a search found in this cell."]}, "run_times": {"this_property": ["r²SCAN+U+rVV10 single point with electric field gradients (30 atoms, 128 k-points, spin-polarised): 97 s on 16 vCPUs (AMD EPYC).", "r²SCAN+U+rVV10 single point (30 atoms, 128 k-points, spin-polarised): 1.7 min on 16 vCPUs (AMD EPYC).", "Together these used 53 vCPU-minutes."]}}